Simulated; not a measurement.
{"series": "Core levels after adsorption of the compounds M(NMe2)4 on bare Cu(111)", "what_changes": "the central atom M", "about": "These values are gathered from the members' own records, and the series may have further members that aren't given here. A pair of members is compared in the methods that have both. The methods disagree on it if two put it in opposite orders, each by more than any stated margin, and it's otherwise too close to tell if one is within that margin. Signs are counted likewise. A percentage is null where the mean size is within the margin. Agreement between methods doesn't show that they're right.", "quantities": [{"quantity": "shift of the named atom's line from the free molecule's, in eV", "methods_and_checks": ["Plane-wave PAW DFT in VASP 6.6.1, as the difference of total energies with and without a core hole, corrected on a surface for the hole's periodic images. Each functional takes the same structure, which r²SCAN+rVV10 in our DFT code relaxed, mostly from a learned potential's proposal. Each element's binding energies are tied to one measured line, so the functionals' agreement on their size shows little, and it's their changes between members that test them. The runs have a frozen core, and on our test molecules r²SCAN's 2p shifts of Al, Si, P and S were on average 6 to 7% larger than all-electron PySCF's, by up to 0.6 eV, and some metals' were off by as large a share or more. A small shift whose initial- and final-state parts nearly cancel can be off by a larger one. A member with unlike atoms of an element gives the sort that its note names. Unless the quantity names an element, that atom can be of another element from one member to the next, as the one that binds comes first. Outside metals each face has its own zero, its vacuum level, so a change of binding energy between faces includes that of their potentials, and spectra wouldn't show it as it stands. Members can differ in their site and coverage, and their own records have the known errors."], "members": [{"member": "Ti(NMe2)4", "note": "2p3/2 of Ti in Ti(NMe2)4, bonded to 4 N, and to Cu of the surface; counted from free Ti(NMe2)4's Ti bonded to 4 N; its own record has a doubt; its sort is unchecked against measurements. The runs have no spin, and for such a Ti cases with and without spin compare poorly.", "RPBE": -0.36, "PBEsol": -0.05}, {"member": "Ge(NMe2)4", "note": "3d5/2 of Ge in Ge(NMe2)4, bonded to 4 N; counted from free Ge(NMe2)4's Ge bonded to 4 N; its own record has a doubt; its sort is unchecked against measurements. With a hole in every cell the work function is under 2 eV, so the species probably draws too many electrons.", "r²SCAN": 0.79, "RPBE": 0.57, "PBEsol": 0.7}, {"member": "Zr(NMe2)4", "note": "3d5/2 of Zr in Zr(NMe2)4, bonded to 4 N, and to Cu of the surface; counted from free Zr(NMe2)4's Zr bonded to 4 N; its sort is unchecked against measurements", "r²SCAN": 0.03, "RPBE": -0.15, "PBEsol": 0.09}, {"member": "Sn(NMe2)4", "note": "3d5/2 of Sn in Sn(NMe2)4, bonded to 4 N, and to 2 Cu of the surface; counted from free Sn(NMe2)4's Sn bonded to 4 N; its own record has a doubt; its sort is unchecked against measurements", "r²SCAN": -1.54, "RPBE": -1.66, "PBEsol": -1.41}]}, {"quantity": "N 1s binding energy from the Fermi level, in eV", "methods_and_checks": ["Plane-wave PAW DFT in VASP 6.6.1, as the difference of total energies with and without a core hole, corrected on a surface for the hole's periodic images. Each functional takes the same structure, which r²SCAN+rVV10 in our DFT code relaxed, mostly from a learned potential's proposal. Each element's binding energies are tied to one measured line, so the functionals' agreement on their size shows little, and it's their changes between members that test them. The runs have a frozen core, and on our test molecules r²SCAN's 2p shifts of Al, Si, P and S were on average 6 to 7% larger than all-electron PySCF's, by up to 0.6 eV, and some metals' were off by as large a share or more. A small shift whose initial- and final-state parts nearly cancel can be off by a larger one. A member with unlike atoms of an element gives the sort that its note names. Unless the quantity names an element, that atom can be of another element from one member to the next, as the one that binds comes first. Outside metals each face has its own zero, its vacuum level, so a change of binding energy between faces includes that of their potentials, and spectra wouldn't show it as it stands. Members can differ in their site and coverage, and their own records have the known errors."], "members": [{"member": "Ti(NMe2)4", "note": "1s of N in Ti(NMe2)4, bonded to 2 C and Ti, and to Cu of the surface; its sort is unchecked against measurements", "r²SCAN": 398.4, "RPBE": 398.43, "PBEsol": 398.53}, {"member": "Ge(NMe2)4", "note": "1s of N in Ge(NMe2)4, bonded to 2 C and Ge, and to Cu of the surface; its own record has a doubt; its sort is unchecked against measurements. With a hole in every cell the work function is under 2 eV, so the species probably draws too many electrons.", "r²SCAN": 399.38, "RPBE": 399.39, "PBEsol": 399.43}, {"member": "Zr(NMe2)4", "note": "1s of N in Zr(NMe2)4, bonded to 2 C and Zr, and to Cu of the surface; its sort is unchecked against measurements", "r²SCAN": 398.2, "RPBE": 398.25, "PBEsol": 398.35}, {"member": "Sn(NMe2)4", "note": "1s of N in Sn(NMe2)4, bonded to 2 C and Sn, and to Cu of the surface; its own record has a doubt; its sort is unchecked against measurements", "r²SCAN": 397.16, "RPBE": 397.25, "PBEsol": 397.4}], "agreement": {"margin": 0.1, "all methods": {"on_each_member's_sign": {"agree": 4, "disagree": 0}, "on_each_pair's_order": {"agree": 6, "disagree": 0}}, "RPBE against r²SCAN": {"on_each_member's_sign": {"agree": 4, "disagree": 0}, "on_each_pair's_order": {"agree": 6, "disagree": 0}, "mean_difference": 0.045, "mean_absolute_difference_as_percent_of_the_mean_size": 0.0, "mean_absolute_difference_in_changes_between_members_as_percent_of_their_mean_size": 3.8}, "PBEsol against r²SCAN": {"on_each_member's_sign": {"agree": 4, "disagree": 0}, "on_each_pair's_order": {"agree": 6, "disagree": 0}, "mean_difference": 0.142, "mean_absolute_difference_as_percent_of_the_mean_size": 0.0, "mean_absolute_difference_in_changes_between_members_as_percent_of_their_mean_size": 8.6}}}, {"quantity": "C 1s binding energy from the Fermi level, in eV", "methods_and_checks": ["Plane-wave PAW DFT in VASP 6.6.1, as the difference of total energies with and without a core hole, corrected on a surface for the hole's periodic images. Each functional takes the same structure, which r²SCAN+rVV10 in our DFT code relaxed, mostly from a learned potential's proposal. Each element's binding energies are tied to one measured line, so the functionals' agreement on their size shows little, and it's their changes between members that test them. The runs have a frozen core, and on our test molecules r²SCAN's 2p shifts of Al, Si, P and S were on average 6 to 7% larger than all-electron PySCF's, by up to 0.6 eV, and some metals' were off by as large a share or more. A small shift whose initial- and final-state parts nearly cancel can be off by a larger one. A member with unlike atoms of an element gives the sort that its note names. Unless the quantity names an element, that atom can be of another element from one member to the next, as the one that binds comes first. Outside metals each face has its own zero, its vacuum level, so a change of binding energy between faces includes that of their potentials, and spectra wouldn't show it as it stands. Members can differ in their site and coverage, and their own records have the known errors."], "members": [{"member": "Ti(NMe2)4", "note": "1s of C in Ti(NMe2)4, bonded to 3 H and N; its sort is unchecked against measurements", "r²SCAN": 285.69, "RPBE": 285.67, "PBEsol": 285.59}, {"member": "Ge(NMe2)4", "note": "1s of C in Ge(NMe2)4, bonded to 3 H and N; its own record has a doubt; its sort is unchecked against measurements. With a hole in every cell the work function is under 2 eV, so the species probably draws too many electrons.", "r²SCAN": 285.82, "RPBE": 285.79, "PBEsol": 285.68}, {"member": "Zr(NMe2)4", "note": "1s of C in Zr(NMe2)4, bonded to 3 H and N; its sort is unchecked against measurements", "r²SCAN": 285.56, "RPBE": 285.55, "PBEsol": 285.46}, {"member": "Sn(NMe2)4", "note": "1s of C in Sn(NMe2)4, bonded to 3 H and N; its own record has a doubt; its sort is unchecked against measurements", "r²SCAN": 285.18, "RPBE": 285.21, "PBEsol": 285.18}], "agreement": {"margin": 0.1, "all methods": {"on_each_member's_sign": {"agree": 4, "disagree": 0}, "on_each_pair's_order": {"agree": 5, "disagree": 0, "too_close_to_tell": 1}}, "RPBE against r²SCAN": {"on_each_member's_sign": {"agree": 4, "disagree": 0}, "on_each_pair's_order": {"agree": 6, "disagree": 0}, "mean_difference": -0.0075, "mean_absolute_difference_as_percent_of_the_mean_size": 0.0, "mean_absolute_difference_in_changes_between_members_as_percent_of_their_mean_size": 9.3}, "PBEsol against r²SCAN": {"on_each_member's_sign": {"agree": 4, "disagree": 0}, "on_each_pair's_order": {"agree": 5, "disagree": 0, "too_close_to_tell": 1}, "mean_difference": -0.085, "mean_absolute_difference_as_percent_of_the_mean_size": 0.0, "mean_absolute_difference_in_changes_between_members_as_percent_of_their_mean_size": 20.5}}}, {"quantity": "shift from the substrate's own line, of a surface atom that the species has changed, in eV", "methods_and_checks": ["Plane-wave PAW DFT in VASP 6.6.1, as the difference of total energies with and without a core hole, corrected on a surface for the hole's periodic images. Each functional takes the same structure, which r²SCAN+rVV10 in our DFT code relaxed, mostly from a learned potential's proposal. Each element's binding energies are tied to one measured line, so the functionals' agreement on their size shows little, and it's their changes between members that test them. The runs have a frozen core, and on our test molecules r²SCAN's 2p shifts of Al, Si, P and S were on average 6 to 7% larger than all-electron PySCF's, by up to 0.6 eV, and some metals' were off by as large a share or more. A small shift whose initial- and final-state parts nearly cancel can be off by a larger one. A member with unlike atoms of an element gives the sort that its note names. Unless the quantity names an element, that atom can be of another element from one member to the next, as the one that binds comes first. Outside metals each face has its own zero, its vacuum level, so a change of binding energy between faces includes that of their potentials, and spectra wouldn't show it as it stands. Members can differ in their site and coverage, and their own records have the known errors."], "members": [{"member": "Ti(NMe2)4", "note": "2p3/2 of surface Cu bonded to 9 Cu, and to N of the species; its sort is unchecked against measurements", "r²SCAN": -0.22, "RPBE": -0.22, "PBEsol": -0.23}, {"member": "Ge(NMe2)4", "note": "2p3/2 of surface Cu bonded to 9 Cu, and to N of the species; its sort is unchecked against measurements", "r²SCAN": -0.38, "RPBE": -0.39, "PBEsol": -0.4}, {"member": "Zr(NMe2)4", "note": "2p3/2 of surface Cu bonded to 9 Cu, and to N of the species; its sort is unchecked against measurements", "r²SCAN": -0.21, "RPBE": -0.21, "PBEsol": -0.21}, {"member": "Sn(NMe2)4", "note": "2p3/2 of surface Cu bonded to 9 Cu, and to N of the species; its own record has a doubt; its sort is unchecked against measurements", "r²SCAN": -0.32, "RPBE": -0.31, "PBEsol": -0.3}], "agreement": {"margin": 0.1, "all methods": {"on_each_member's_sign": {"agree": 4, "disagree": 0}, "on_each_pair's_order": {"agree": 2, "disagree": 0, "too_close_to_tell": 4}}, "RPBE against r²SCAN": {"on_each_member's_sign": {"agree": 4, "disagree": 0}, "on_each_pair's_order": {"agree": 2, "disagree": 0, "too_close_to_tell": 4}, "mean_difference": 0.0, "mean_absolute_difference_as_percent_of_the_mean_size": 1.8, "mean_absolute_difference_in_changes_between_members_as_percent_of_their_mean_size": 9.8}, "PBEsol against r²SCAN": {"on_each_member's_sign": {"agree": 4, "disagree": 0}, "on_each_pair's_order": {"agree": 2, "disagree": 0, "too_close_to_tell": 4}, "mean_difference": -0.0025, "mean_absolute_difference_as_percent_of_the_mean_size": 4.4, "mean_absolute_difference_in_changes_between_members_as_percent_of_their_mean_size": 21.3}}}]}